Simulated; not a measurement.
{"material": "amorphous La₈₈Al₁₂ oxide", "nominal_atomic_percent": {"Al": 4.8, "La": 35.2, "O": 60.0}, "how_its_cells_were_made": "The learned potential PET-MAD-S 1.6 cooled 6 melts of about 100 atoms (starting temperature 3600 to 3900 K) at 80 to 86 K/ps, with its pressure corrected to DFT's, to 45% of their starting temperature, and then to 300 K in a few ps. VASP, in r²SCAN+rVV10 without spin, then relaxed each glass's atoms and volume at 0 K. Springs kept the hot anions from pairing. So fast a quench leaves more disorder than a real glass has, and the composition may really crystallise or unmix.", "cell": "Number 3 of 6. One cell's values scatter about the glass's.", "atoms_in_the_cell": {"Al": 5, "La": 35, "O": 60}, "structure": {"method": "A learned potential's quench, last relaxed in r²SCAN+rVV10 by our DFT code.", "cubic_cell_side_angstrom": 11.789, "positions_angstrom": {"Al": [[8.01, 5.9, 1.71], [11.0, 11.35, 8.14], [5.91, 3.51, 8.45], [2.59, 1.53, 5.32], [10.44, 3.24, 9.23]], "La": [[1.98, 10.68, 6.39], [0.47, 9.04, 9.48], [2.02, 7.21, 0.53], [2.29, 11.34, 0.1], [10.17, 7.78, 6.18], [2.03, 7.34, 5.22], [8.37, 9.21, 8.95], [10.07, 0.05, 0.02], [3.9, 4.49, 6.39], [7.99, 1.17, 2.99], [10.92, 2.9, 6.18], [4.47, 4.27, 11.3], [11.63, 1.26, 3.13], [0.29, 5.69, 8.24], [8.14, 1.13, 8.68], [2.34, 1.92, 9.13], [8.14, 3.1, 11.78], [3.4, 7.26, 8.81], [5.56, 0.39, 5.92], [8.38, 5.6, 8.5], [0.08, 9.42, 2.64], [7.35, 3.9, 5.25], [5.99, 8.24, 6.29], [7.65, 9.24, 2.88], [10.46, 5.52, 3.19], [4.74, 10.52, 8.97], [4.41, 2.09, 2.73], [5.12, 6.17, 2.91], [10.26, 6.78, 11.43], [0.4, 3.19, 0.06], [9.13, 11.15, 5.59], [6.16, 11.56, 0.29], [1.88, 4.45, 3.1], [3.94, 9.94, 3.07], [6.08, 7.85, 11.29]], "O": [[0.89, 1.12, 5.37], [4.06, 6.54, 11.11], [5.55, 8.3, 3.99], [7.29, 10.93, 7.43], [9.87, 1.86, 1.57], [6.48, 5.79, 0.91], [8.03, 7.55, 7.33], [0.94, 11.33, 8.39], [1.29, 6.81, 10.03], [11.53, 3.69, 3.96], [7.84, 0.92, 10.9], [6.16, 2.11, 4.37], [7.0, 11.19, 4.25], [3.95, 4.25, 1.81], [4.2, 3.82, 8.72], [9.29, 4.93, 0.99], [0.23, 11.41, 1.43], [0.98, 1.16, 10.89], [1.67, 5.26, 6.33], [11.53, 7.33, 4.16], [4.09, 0.03, 1.58], [3.03, 3.06, 4.64], [8.16, 7.25, 10.35], [2.9, 9.36, 9.98], [6.46, 4.75, 7.3], [6.25, 2.01, 7.59], [5.73, 9.28, 1.33], [4.06, 6.86, 6.5], [3.23, 1.23, 6.94], [1.45, 8.24, 7.37], [10.16, 5.38, 6.59], [10.64, 9.97, 7.06], [4.31, 10.1, 6.63], [8.21, 11.09, 1.45], [7.98, 5.36, 3.4], [6.73, 3.79, 9.98], [0.21, 3.21, 8.41], [10.15, 10.8, 9.6], [9.14, 2.02, 4.89], [2.33, 3.69, 10.82], [10.11, 2.19, 10.54], [6.45, 2.09, 1.37], [10.16, 0.84, 7.36], [0.4, 5.53, 1.36], [8.59, 8.88, 4.99], [5.46, 8.2, 8.79], [9.12, 3.25, 8.07], [2.84, 6.69, 3.02], [2.33, 9.33, 1.53], [10.53, 7.55, 8.83], [1.56, 2.43, 1.97], [11.72, 8.54, 0.14], [8.83, 7.47, 1.67], [1.79, 9.57, 4.36], [5.35, 4.85, 4.64], [6.62, 10.06, 10.35], [3.55, 0.33, 4.42], [10.41, 4.86, 9.94], [3.97, 0.47, 10.32], [10.41, 11.0, 3.69]]}}, "density": {"method": "The volume that VASP's r²SCAN+rVV10 gave after the learned potential's quench.", "known_error": "It was 4% from the measured density (root mean square) in 45 oxide glasses and dense films.", "g_per_cm3": 6.04}, "thermal_conductivity": {"method": "Calculated by the harmonic theory of Allen and Feldman, in r²SCAN+rVV10 without spin, by our plane-wave PAW DFT code. That relaxed the cell's atoms again at its volume, to 0.003 eV/Å, and found its force constants by perturbation theory, at 500 eV and Γ. They were interpolated to 4×4×4 wavevectors, with the long-ranged forces of the Born charges. A mode's diffusivity sums its couplings to the others by the heat flux, and we gave that sum's delta function a Gaussian's standard deviation of 0.83 meV, which is four spacings of the lower half of the modes. The modes have Bose–Einstein statistics, and the structure is frozen at every temperature. Anharmonicity, the long free paths of sound waves, any electrons' heat and a film's interfaces are left out.", "known_error": "It usually reads low, and it failed its check on films. For about 55 bulk oxide glasses at room temperature, it gave a median 0.8 of the measured value, and 0.65 to 1.1 for eight in ten. About a quarter of those were measured as diffusivities, which we multiplied by our own heat capacities. For 19 oxide and nitride films the median was 0.8 too, but that range was 0.5 to 1.6, and it predicted the changes between one laboratory's films no better than assuming none. In–Zn and In–Ga–Zn oxides read 0.45 to 0.75, and no oxide of Hf or Zr could be checked. Other temperatures are nearly unchecked, and the cold values can be much lower still, as Si₃N₄'s was at 100 K.", "cautions": ["Some of these results are doubtful; see the notes after them."], "at_300_k_w_per_m_k": 0.717, "along_x_y_and_z_at_300_k_w_per_m_k": [0.715, 0.699, 0.737], "by_temperature_w_per_m_k": {"100 K": 0.428, "150 K": 0.555, "200 K": 0.635, "250 K": 0.685, "300 K": 0.717, "400 K": 0.754, "500 K": 0.774, "600 K": 0.785}, "notes_on_the_results": {"cautions": ["In this cell, some interpolated modes away from Γ are imaginary, and are left out."]}}, "dielectric_response": {"method": "Perturbation theory in r²SCAN+rVV10 by our DFT code, on a shifted 2×2×2 mesh, with the ions' part from the harmonic modes at Γ. One soft mode can dominate that part in a cell.", "known_error": "These weren't themselves checked against measurements. In 356 oxide cells both constants were a median 2% above those of a method in VASP, whose static constant erred by about 25% against measured oxides. That one was 1.6 to 1.8 times too high for five of nine films with much La or Zr, and only 0.4 to 0.6 of the four highest measured constants, those of Nb₂O₅, SrTa₂O₆, LaLuO₃ and a bismuth borate.", "electronic_dielectric_constant": 4.18, "static_dielectric_constant": 29.2, "mean_born_charges_e": {"Al": 2.55, "La": 4.04, "O": -2.57}}, "run_times": ["r²SCAN+rVV10 relaxation, perturbation theory with a field and Allen–Feldman sums in our DFT code (100 atoms): 646 s on 16 vCPUs (AMD EPYC)."]}